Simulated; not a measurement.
{"formula": "YZn10Ga2", "space_group": "Fmmm", "property": "optical response and colour of a metal", "method": {"name": "r²SCAN", "program": "dft", "known_error": "In our tests on 21 metals, its reflectance near 633 nm missed the measured one by 4 percentage points in the median, but by 19 to 28 in copper, TiN and AuAl₂, and in an earlier test by 38 in VN."}, "notes": ["The spectrum is that of independent particles, without local fields or spin–orbit coupling. The free electrons' damping isn't calculated, but taken as 0.1 eV. The transitions between bands are smeared by 0.1 eV, and their lifetimes, which would smooth peaks and dips, are left out.", "A reflectance is a flat surface's at normal incidence, and the colour is that of its mirror reflection in daylight. They and ε are means over polarisations. The film is free-standing and has that mean ε, and the sunlight is AM1.5G. The sphere is far smaller than the wavelength, and a value for a range is a mean over photon energy.", "The lowest plasmon is taken as the first energy at which ε₁ rises through zero with an ε₂ under 2, or under 5 if that zero is sharp. The strongest peak of energy loss can lie far higher. Over 8 eV ε₁ often grazes zero, so the plasmon can be many eV wide, and another zero could have counted. Its energy hasn't been tested against measurement."], "structure": {"cell": {"a": 5.307, "b": 12.287, "c": 12.411}, "sites": [["Y", "4a", 0, 0, 0], ["Zn", "8d", 0.25, 0, 0.25], ["Zn", "16m", 0, 0.1073, 0.3899], ["Zn", "16m", 0, 0.176, 0.1804], ["Ga", "8e", 0.25, 0.25, 0]], "relaxed_in": "r²SCAN", "starting_structure": "a calculated one from the Alexandria database"}, "values": {"unscreened_plasma_energy_of_free_electrons_eV": 5.51, "least_unscreened_plasma_energy_over_polarisations_eV": 4.92, "polarisation_of_plasmon_and_onset": "along a", "lowest_plasmon_eV": 12.87, "interband_onset_eV": null, "reflectance_percent": {"450 nm": 74, "550 nm": 73, "633 nm": 70, "650 nm": 70}, "permittivity_at_633_nm": {"ε1": -11, "ε2": 45}, "interband_ε2": {"0.5 eV": 79, "0.75 eV": 49, "1 eV": 53, "1.25 eV": 53, "1.5 eV": 52, "2 eV": 45, "3 eV": 18, "5 eV": 4.1}, "plasmonic_quality_−ε1/ε2_at_633_nm": 0.25, "colour_CIELAB": {"L*": 88, "a*": -1, "b*": -1, "C*": 2}, "sunlight_absorbed_by_an_opaque_piece_percent": 28, "daylight_through_a_10_nm_film_percent": 9, "width_of_hyperbolic_range_eV": 0.0, "absorption_of_a_small_sphere_in_water_um2_per_um3": {"400 to 700 nm": 7.0, "700 to 1350 nm": 2.7}, "mean_interband_ε2_from_800_to_2500_nm": 55}, "ground_state": {"method": "r²SCAN", "program": "dft", "energy_above_hull_meV_per_atom": 50, "magnetic_order": "none"}, "notes_on_the_results": {"notes": ["The free electrons' plasma energy is 5.51 eV (6.5 along a, 4.9 along b and 4.9 along c). The plasmon is given for light polarised along a, where the crystal conducts best. With the transitions between bands, the lowest plasmon lies at 12.87 eV, where that polarisation's ε₁ rises through zero and ε₂, with the free electrons' part, is 0.61.", "For light polarised along a, the ε₂ of the transitions between bands is already over 1 at 0.3 eV, the lowest energy that is looked at, so no onset is given. A clear window, in which it stays under 1 just above the plasmon, is looked for only where the plasmon lies under 5 eV.", "At 633 nm, depending on the polarisation, it reflects 74% along a, 67% along b and 70% along c, a contrast of 7 points.", "The absorption of a small sphere of it in water has no strong, clear peak between 0.5 and 5 eV, but rises to 61 μm² per μm³ by 5 eV. The sphere's plasmon needs ε₁ near −3.5 and a small ε₂.", "From 0.80 eV to 1.58 eV, ε₁ is negative for one polarisation and positive for another. But to count as hyperbolic it has to be larger in size than ε₂ in both, and no such range is 0.05 eV wide. Within that stretch it comes nearest at 1.32 eV, where ε is −13 + 59i along a, 8.2 + 48i along b and 0.92 + 57i along c."]}, "run_times": {"this_property": ["r²SCAN single point with independent-particle optics (13 atoms, 375 k-points, 147 bands, k·p interpolation between the k-points): 2.6 min on 4 vCPUs (AMD EPYC)."]}}